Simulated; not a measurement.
{"formula": "Y3Co6Sn5", "space_group": "Immm", "property": "Mössbauer parameters", "of": {"nucleus": "119Sn"}, "method": {"name": "r²SCAN", "program": "dft", "known_error": "In our tests its isomer shifts missed 27 measured ones by 0.12 mm/s on average, and its splittings were typically a quarter off, and too large for tin(II)."}, "notes": ["The parameters are for atoms at rest. Velocities are for the γ ray of 23.87 keV. The splitting has the sign of eQVzz, for the excited level's tabulated quadrupole moment Q of −132 mb (Stone, IAEA, INDC(NDS)-0833, 2021). A site's number counts its element's sites in the structure's order.", "The hyperfine field rests on the calculated magnetic order, leaves out its orbital and dipolar parts, and isn't given as a value. At Sb in Pd₂MnSb it was 15% too large (Phys. Rev. C 13, OSTI 7362589).", "The isomer shift is against CaSnO₃ or SnO₂, from the density at the nucleus by a straight line that is fitted to the measured shifts of 27 sites. How well it ranks similar crystals hasn't been tested.", "Spin–orbit coupling is left out, which can move the gradients at and beside Sn. In our tests it moved some heavy elements' by next to nothing, and Bi's in Bi₂Se₃ by over half.", "The gradients are those of the magnetic state, whose order, uneven filling of the orbitals or slight distortion can give a site a gradient or an asymmetry that the structure's symmetry forbids.", "The remaining notes are on the crystal's structure and ground state.", "r²SCAN puts the magnetic metals Cr, Fe and Co too low in energy beside many of their compounds, so one that has been made can seem unstable, most of all where that element is among its competing phases.", "r²SCAN can give a metal moments that are too large, or that the real one lacks, and can choose the wrong order."], "structure": {"cell": {"a": 4.243, "b": 9.806, "c": 12.527}, "sites": [["Y", "2a", 0, 0, 0], ["Y", "4i", 0, 0, 0.3174], ["Co", "4h", 0, 0.2063, 0.5], ["Co", "8l", 0, 0.2745, 0.1075], ["Sn", "2d", 0.5, 0, 0.5], ["Sn", "8l", 0, 0.3443, 0.3222]], "relaxed_in": "r²SCAN", "starting_structure": "a calculated one from the Materials Project"}, "values": {"sites": {"Sn1": {"isomer_shift_mm_per_s": 1.52, "quadrupole_splitting_mm_per_s": -0.8, "Vzz_1e21_V_per_m2": 9.47, "asymmetry": 0.28, "Vzz_axis": "along a", "contact_hyperfine_field_T": null}, "Sn2": {"isomer_shift_mm_per_s": 1.75, "quadrupole_splitting_mm_per_s": -1.7, "Vzz_1e21_V_per_m2": 20.5, "asymmetry": 0.09, "Vzz_axis": "at 77° to its shortest bond (to Co)", "contact_hyperfine_field_T": null}}, "mean_isomer_shift_mm_per_s": 1.7}, "ground_state": {"method": "r²SCAN", "program": "dft", "energy_above_hull_meV_per_atom": 62, "magnetic_order": "antiferromagnetic"}, "notes_on_the_results": {"notes": ["At Sn1 the calculation gives a contact hyperfine field of size 15.0 T.", "At Sn2 the calculation gives a contact hyperfine field of size 6.3 T.", "By Löwdin's projections, Sn1's valence shell holds 1.35 s and 3.30 p electrons, of which the p orbital along the axis of Vzz holds 1.08 electrons, and the two across it 1.11 each on average; Sn2's valence shell holds 1.40 s and 3.11 p electrons, of which the p orbital along the axis of Vzz holds 0.90 electrons, and the two across it 1.11 each on average. These counts move charge from anions to cations, so they compare only between sites with like neighbours, and to about 0.03 electron. In our tests such counts followed large changes of a gradient, but not always those of about 10%. In a few test crystals an s electron was worth about +3.6 mm/s of shift, and a p electron −0.4."]}, "run_times": {"this_property": ["r²SCAN single point with electric field gradients, 2 runs (28 atoms, spin-polarised): 2.4 min (120 k-points) and 5.2 min (192 k-points) on 16 vCPUs (Intel Xeon).", "r²SCAN single point (28 atoms, 200 k-points, spin-polarised): 6.7 min on 16 vCPUs (Intel Xeon).", "Together these used 3.8 vCPU-hours."]}}